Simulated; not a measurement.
{"formula": "TlBa2YCu2O7", "space_group": "P4/mmm", "property": "a calculation that gave no result", "of": {"calculation": "magnetocrystalline anisotropy", "settings": {"functional": "r2SCAN", "self-consistent": false}}, "method": {"name": "magnetocrystalline anisotropy, for the crystal as relaxed in r²SCAN+U (U = 3 eV on Cu)", "program": "dft"}, "notes": ["The remaining notes are on the crystal's structure and ground state.", "In our tests on ten oxides and oxychlorides of divalent Cu, the gap in r²SCAN with a U missed measured ones by 0.4 eV on average, and was from 1.0 too narrow to 0.4 too wide.", "r²SCAN+U can choose the wrong magnetic order, or give one to a crystal that really has none.", "Where Cu is beyond divalent, the gap and the moments can be false: r²SCAN with a U gave both to LaCuO₃, whose films are paramagnetic metals (Wang et al., arXiv:2504.07369, 2025)."], "structure": {"cell": {"a": 3.851, "c": 12.558}, "sites": [["Tl", "1a", 0, 0, 0], ["Ba", "2h", 0.5, 0.5, 0.2073], ["Y", "1d", 0.5, 0.5, 0.5], ["Cu", "2g", 0, 0, 0.3718], ["O", "1c", 0.5, 0.5, 0], ["O", "2g", 0, 0, 0.1651], ["O", "4i", 0, 0.5, 0.3865]], "relaxed_in": "r²SCAN+U (U = 3 eV on Cu)", "starting_structure": "a calculated one from the Materials Project"}, "ground_state": {"method": "r²SCAN+U", "program": "dft", "energy_above_hull_meV_per_atom": 0, "magnetic_order": "antiferromagnetic"}, "notes_on_the_results": {"notes": ["The anisotropy is not settled, since the spins' response to spin–orbit coupling could not be solved in second variation. Self-consistent runs, which don't need that response, weren't made."]}, "run_times": {"this_calculation": ["r²SCAN single point with force-theorem magnetic anisotropy, stopped by an error (26 atoms, 36 k-points, spin-polarised): 48 s on 16 vCPUs (AMD EPYC).", "r²SCAN single point (26 atoms, 36 k-points, spin-polarised): 41 s on 4 vCPUs (AMD EPYC).", "r²SCAN single point (26 atoms, 75 k-points, spin-polarised): 18 s on 16 vCPUs (AMD EPYC).", "pymatgen, Ewald sums of magnetic dipoles: 2 s on 4 vCPUs (Intel Xeon).", "Together these used 20 vCPU-minutes."]}}